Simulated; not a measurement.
{"formula": "CaPd7Ge2", "space_group": "I4/mmm", "property": "plasma frequency and Fermi velocity", "method": {"name": "r²SCAN", "program": "The DFT code and BoltzTraP2 26.3.1", "known_error": "In our tests on 28 metals, its plasma frequencies missed the measured ones by 13% in the median and were mostly too high, most of all in the magnets Fe and FeSn, at 1.7 and 2.6 times the measured."}, "notes": ["BoltzTraP2 interpolated the bands from 157 irreducible k-points. The sums over the Fermi surface are at 300 K, without spin–orbit coupling. The plasma frequency is Drude's, unscreened. All electrons are taken to have one mean free path λ, which isn't calculated. Correlations that make electrons heavier are left out."], "structure": {"cell": {"a": 4.058, "c": 20.257}, "sites": [["Ca", "2a", 0, 0, 0], ["Pd", "2b", 0, 0, 0.5], ["Pd", "4d", 0, 0.5, 0.25], ["Pd", "8g", 0, 0.5, 0.1054], ["Ge", "4e", 0, 0, 0.3257]], "relaxed_in": "r²SCAN", "starting_structure": "a calculated one from the Alexandria database"}, "values": {"plasma_frequency_eV": 3.44, "rms_fermi_velocity_1e5_m_per_s": 4.75, "resistivity_times_mean_free_path_1e-16_ohm_m2": 21.3, "lowest_plasma_frequency_eV": 3.24, "highest_plasma_frequency_eV": 3.82, "resistivity_times_mean_free_path_along_best_axis_1e-16_ohm_m2": 16.3, "resistivity_times_mean_free_path_along_worst_axis_1e-16_ohm_m2": 25.2}, "ground_state": {"method": "r²SCAN", "program": "dft", "energy_above_hull_meV_per_atom": 49, "magnetic_order": "none"}, "notes_on_the_results": {"notes": ["The plasma frequency is 3.24 eV in the ab plane and 3.82 along c, with a root mean square of 3.44. On their own k-mesh, these sums have 0.34 states per eV and atom at the Fermi level.", "The resistivity times λ is 25.2 × 10⁻¹⁶ Ω m² in the ab plane and 16.3 along c, with a harmonic mean of 21.3."]}, "run_times": {"this_property": ["r²SCAN single point with band energies (10 atoms, 256 k-points, bands at 60 k-points): 15 s on 4 vCPUs (AMD EPYC).", "r²SCAN single point with band energies, 2 runs (10 atoms, 256 k-points): 11 s (bands at 157 k-points) and 20 s (bands at 320 k-points) on 16 vCPUs (AMD EPYC).", "BoltzTraP2, band interpolation and Boltzmann transport, 2 runs (10 atoms, 6 bands): 8 s (157 irreducible k-points) and 10 s (60 irreducible k-points) on 4 vCPUs (AMD EPYC).", "Together these used 10 vCPU-minutes."]}}